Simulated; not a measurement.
{"formula": "LaHfSbO6", "space_group": "P312", "property": "lattice thermal conductivity", "of": {"temperature_K": 300}, "method": {"name": "the phonons' Boltzmann equation with three-phonon, four-phonon and isotope scattering, and wave-like tunnelling between branches, on forces from r²SCAN", "program": "The DFT code, phono3py 4.13 and FourPhonon 1.3, with our own scripts for the force constants", "known_error": "In our test of r²SCAN near 300 K on 44 crystals that are bonded in three dimensions, it lay typically 13% above single crystals' measured values and 50% above polycrystals', and one in ten was off by a factor of 2."}, "notes": ["The crystal is taken as perfectly ordered, and any mixing of its elements on one kind of site, as in a solid solution, would usually lower the conductivity, and greatly if their masses differ widely.", "The conductivity is a mean over directions, for the perfect lattice as it is at 0 K, whether or not that survives to this temperature.", "The force constants were fitted to the forces in 158 randomly displaced supercells, with Born charges found by perturbation theory with r²SCAN.", "The strongest bonds set the cubic forces' share, which says little of a loosely held atom.", "The carriers' medians are weighted by the heat that each mode carries, and that of the free path needn't be the product of the other two. These medians follow whichever modes still carry the heat, so more scattering can raise them.", "Branches are counted from the lowest at each wavevector.", "The phonons' mesh has 1,331 wavevectors, and a listed mode's share of the heat is that of all its equivalent wavevectors together. The modes nearest Γ also stand for the longer waves that the mesh misses, so their shares, and those of the lowest frequencies, depend on the mesh.", "Tunnelling between branches is in the conductivity, and is left out of the shares of the heat and of the medians.", "Wavevectors q are in the reciprocal axes of the conventional cell.", "The values leave out spin–orbit coupling.", "The remaining notes are on the crystal's structure and ground state.", "The gap in r²SCAN is typically 20 to 30% too narrow, by our tests."], "structure": {"cell": {"a": 5.394, "c": 5.153}, "sites": [["La", "1a", 0, 0, 0], ["Hf", "1d", "1/3", "2/3", 0.5], ["Sb", "1f", "2/3", "1/3", 0.5], ["O", "6l", 0.3747, 0.0131, 0.285]], "relaxed_in": "r²SCAN", "starting_structure": "a calculated one, made by putting other elements into a structure from the Materials Project or the Crystallography Open Database and relaxing it with the learned potential PET-OMat"}, "values": {"conductivity_W_per_m_K": 6.1, "conductivity_by_axis_W_per_m_K": {"a": 6.7, "b": 6.7, "c": 4.7}, "isotopically_pure_conductivity_W_per_m_K": 6.1, "conductivity_in_100_nm_grains_W_per_m_K": 4.1, "conductivity_by_axis_within_one_100_nm_grain_W_per_m_K": {"a": 4.5, "b": 4.5, "c": 3.4}, "frequency_below_which_heat_is_carried_in_100_nm_grains_cm-1": {"50%": 69, "90%": 241}, "percent_of_heat_by_the_lowest_three_branches_in_100_nm_grains": 70, "lattice_thermal_diffusivity_mm2_per_s": 2.7, "isochoric_heat_capacity_MJ_per_m3_K": 2.22, "heat_carriers": {"median_free_path_nm": 29, "median_speed_km_per_s": 2.6, "median_lifetime_ps": 11, "percent_of_heat_capacity_that_carries_half_the_heat": 1.4}, "frequency_below_which_heat_is_carried_cm-1": {"50%": 58, "90%": 161}, "percent_of_heat_by_frequency_cm-1": {"0 to 50": 42, "50 to 100": 38, "100 to 150": 9, "150 to 200": 4, "200 to 250": 1, "250 to 300": 2, "over 300": 4}, "percent_of_heat_by_branch": {"1": 27, "2": 24, "3": 27, "4": 5, "5": 2, "6": 1, "7 to 27": 13}, "modes_that_carry_the_most_heat": [{"branch": 3, "at": "q = (1/11, 0, 0)", "equivalent_wavevectors": 6, "frequency_cm-1": 40, "speed_km_per_s": 6.1, "lifetime_ps": 43, "percent_of_heat": 7.0}, {"branch": 1, "at": "q = (1/11, 0, 1/11)", "equivalent_wavevectors": 12, "frequency_cm-1": 24, "speed_km_per_s": 2.8, "lifetime_ps": 76, "percent_of_heat": 4.5}, {"branch": 3, "at": "q = (1/11, 0, 1/11)", "equivalent_wavevectors": 12, "frequency_cm-1": 48, "speed_km_per_s": 5.5, "lifetime_ps": 18, "percent_of_heat": 4.1}, {"branch": 2, "at": "q = (1/11, 0, 1/11)", "equivalent_wavevectors": 12, "frequency_cm-1": 25, "speed_km_per_s": 3.3, "lifetime_ps": 32, "percent_of_heat": 2.6}, {"branch": 3, "at": "q = (0, 0, 1/11)", "equivalent_wavevectors": 2, "frequency_cm-1": 27, "speed_km_per_s": 4.5, "lifetime_ps": 78, "percent_of_heat": 2.3}, {"branch": 3, "at": "q = (1/11, 1/11, 0)", "equivalent_wavevectors": 6, "frequency_cm-1": 68, "speed_km_per_s": 5.8, "lifetime_ps": 17, "percent_of_heat": 1.9}, {"branch": 2, "at": "q = (1/11, 0, 0)", "equivalent_wavevectors": 6, "frequency_cm-1": 22, "speed_km_per_s": 3.4, "lifetime_ps": 36, "percent_of_heat": 1.9}, {"branch": 1, "at": "q = (1/11, 0, 0)", "equivalent_wavevectors": 6, "frequency_cm-1": 16, "speed_km_per_s": 2.4, "lifetime_ps": 67, "percent_of_heat": 1.7}], "heat_capacity_weighted_anharmonic_linewidth_percent_of_frequency": 1.4, "cubic_forces_at_classical_thermal_displacements_percent_of_harmonic": 15, "four_phonon_percent_of_heat_carrying_phonons_scattering": 4, "tunnelling_percent_of_conductivity": 3}, "ground_state": {"method": "r²SCAN", "program": "dft", "energy_above_hull_meV_per_atom": 37, "magnetic_order": "none"}, "notes_on_the_results": {"notes": ["The conductivity would be 4% higher without four-phonon scattering, and unchanged in the relaxation-time approximation.", "Our own correction for the longest sound waves, which phono3py's mesh samples poorly, gives 11% of the conductivity.", "The grains' walls are taken to scatter every phonon. The conductivity in grains includes 0.18 W/(m K) of tunnelling, which was calculated again with the walls' scattering added to the modes' widths. The values by axis within one grain include tunnelling.", "By the fitted force constants, the lowest optical mode at Γ is 100 cm⁻¹, moving the atoms mostly along c, with 42% of its kinetic energy on Sb, 34% on Hf and 19% on O; and the lowest mode of the waves that double the cell, at L, is 25 cm⁻¹, with 50% of its kinetic energy on La, 30% on Hf, 10% on O and 10% on Sb. Under 40 cm⁻¹ the fit can be off by tens of cm⁻¹, and can hide a weak instability. A mode can be low because its atoms are heavy, so these shares needn't show which atom is held most loosely.", "A separate calculation of its harmonic spectrum, by frozen waves, found no imaginary mode at its own wavevectors."]}, "run_times": {"this_property": ["Drawing of randomly displaced supercells: 2 s on 4 vCPUs (AMD EPYC).", "r²SCAN single point, 148 runs: from 16 s (27 atoms, 9 k-points) to 45 s (36 atoms, 12 k-points) on 4 vCPUs (Intel Xeon), summing to 68 min.", "r²SCAN single point, 14 runs (45 atoms, 12 k-points): 6 to 12 s each on 16 vCPUs, summing to 1.8 min.", "r²SCAN DFPT permittivity and Born charges with their ground state (9 atoms, 81 k-points, further k-points of its own for the field's response): 10 s on 4 vCPUs (AMD EPYC 9R05).", "phono3py and FourPhonon, phonon Boltzmann transport with three-phonon scattering and randomly sampled four-phonon processes, after a fit of force constants to given forces (9 atoms, 1,331 three-phonon q-points): 3.5 min on 16 vCPUs (Intel Xeon).", "Together these used 6.0 vCPU-hours."]}}